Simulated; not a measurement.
{"formula": "Ni5CuGa6", "space_group": "Cmmm", "property": "relaxed structure and formation energy", "method": {"name": "r²SCAN", "program": "dft", "known_error": "On alloys and other crystals with few anions or none in our tests, it missed measured formation enthalpies by 0.05 eV per atom and volumes by 1.5% on average. Its competing phases and elements may have used any of our builds. Put on one zero, their energies agreed within 0.13 meV per atom in nine of ten, but about one magnetic run in fifty ended in another state."}, "notes": ["A learned potential took the relaxation's first steps, and DFT finished it. No distortion of lower symmetry was looked for, except any that an order of spins or orbitals brings, so the crystal may be unstable against one.", "The hull is built from a list of measured and predicted phases of these elements, in the same method. Most of those were relaxed by a learned potential and then loosely by DFT, which in a few left the potential's cell as it was.", "In our tests the cohesive energies of 22 transition metals missed by 0.4 eV per atom on average, and a compound carries its elements' errors in proportion.", "The states at the Fermi level are averaged over about 0.1 eV.", "A label such as Ni1 counts that element's sites, in the structure's order.", "The formation energy is relative to ferromagnetic fcc Ni, fcc Cu and α-Ga.", "Our list of phases has no other structure of this formula, so none was compared."], "structure": {"cell": {"a": 4.099, "b": 12.319, "c": 5.748}, "sites": [["Ni", "2a", 0, 0, 0], ["Ni", "4i", 0, 0.3367, 0], ["Ni", "4j", 0, 0.3349, 0.5], ["Cu", "2d", 0, 0, 0.5], ["Ga", "4l", 0, 0.5, 0.2463], ["Ga", "8n", 0, 0.1698, 0.2468]], "relaxed_in": "r²SCAN", "before_relaxation": {"source": "a calculated one from the Alexandria database", "space_group": "Cmmm", "cell": {"a": 4.135, "b": 12.429, "c": 5.882}, "sites": [["Ni", "2a", 0, 0, 0], ["Ni", "4i", 0, 0.3365, 0], ["Ni", "4j", 0, 0.3348, 0.5], ["Cu", "2d", 0, 0, 0.5], ["Ga", "4l", 0, 0.5, 0.2453], ["Ga", "8n", 0, 0.1696, 0.2465]]}}, "values": {"formation_energy_eV_per_atom": -0.305, "energy_above_hull_meV_per_atom": 73, "cohesive_energy_eV_per_atom": 3.99, "band_gap_eV": 0.0, "states_at_fermi_level_per_eV_per_atom": 0.34, "unenhanced_sommerfeld_coefficient_mJ_per_K2_per_mol_of_atoms": 0.81, "density_g_per_cm3": 8.87, "volume_Å3_per_atom": 12.09, "magnetic_order": "none", "dimensions_of_bonding": 3, "is_polar": false, "nearest_neighbours_Å": {"Ni–Ga": 2.46, "Cu–Ga": 2.52}, "neighbours": {"Ni1": "8 Ga (4 at 2.49 and 4 at 2.53 Å), 4 Ni at 2.87 Å and 2 Cu at 2.87 Å", "Ni2": "8 Ga (2 at 2.46, 4 at 2.49 and 2 at 2.50 Å) and 4 Ni at 2.87 Å", "Ni3": "8 Ga (4 at 2.50 and 4 at 2.51 Å), 4 Ni (2 at 2.87 and 2 at 2.93 Å) and 2 Cu at 2.89 Å", "Cu": "8 Ga (4 at 2.52 and 4 at 2.55 Å) and 6 Ni (2 at 2.87 and 4 at 2.89 Å)", "Ga1": "6 Ni (2 at 2.46, 2 at 2.49 and 2 at 2.50 Å), 2 Cu at 2.52 Å and 6 Ga (1 at 2.83, 1 at 2.92 and 4 at 2.93 Å)", "Ga2": "7 Ni at 2.49 to 2.53 Å, 1 Cu at 2.55 Å and 6 Ga at 2.84 to 2.93 Å"}, "lowest_mixture_of_other_formulas": [{"formula": "NiGa", "space_group": "P6/mmm", "share_of_atoms": 0.5, "formation_energy_eV_per_atom": -0.402, "structure_is_by_analogy": true}, {"formula": "Ni2Ga3", "space_group": "P-3m1", "share_of_atoms": 0.417, "formation_energy_eV_per_atom": -0.426, "structure_is_from": "the Materials Project"}, {"formula": "Cu", "share_of_atoms": 0.083}], "energy_above_that_mixture_meV_per_atom": 73}, "notes_on_the_results": {"notes": ["The NiGa in the mixture lies 41 meV per atom below a measured form, which is in space group Pm-3m (COD 1523760).", "No lower state came from starting with parallel spins."]}, "run_times": {"relaxation_and_ground_state": ["The learned potential PET-OMat, first guess at the structure, which DFT may not use (12 atoms): 11 s on 4 vCPUs (AMD EPYC).", "r²SCAN single point, 5 runs (12 atoms): from 15 s (72 k-points, spin-polarised) to 37 s (576 k-points) on 4 vCPUs (Intel Xeon), summing to 2.0 min.", "r²SCAN relaxation (12 atoms, 270 k-points, 6 steps): 15 s on 16 vCPUs (AMD EPYC).", "r²SCAN single point with band energies (12 atoms, 320 k-points, bands at 256 k-points): 16 s on 16 vCPUs (AMD EPYC).", "Together these used 17 vCPU-minutes."]}}